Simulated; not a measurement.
{"formula": "LaMgCu2", "space_group": "R-3m", "property": "Bader charges", "method": {"name": "r²SCAN, with Bader's analysis of the density", "program": "our DFT code", "known_error": "In our tests on over 100 crystals, our DFT code's and VASP's mean charges of an element differed by 0.01 e in the median, and by about 0.3 e at most, in perchlorates, where our DFT code's match a calculation with all the electrons."}, "notes": ["A Bader charge is not an oxidation state: in a salt it's usually smaller, and in an alloy it also counts how the atoms share the space.", "Our own script averages the atoms' charges, and gives any maximum of the density on a bond between two like atoms of a non-metal or metalloid to those atoms.", "Electrons between the atoms, as in an electride, count as an atom's unless the density has a maximum there."], "structure": {"cell": {"a": 4.543, "c": 14.048}, "sites": [["La", "3a", 0, 0, 0], ["Mg", "3b", 0, 0, 0.5], ["Cu", "6c", 0, 0, 0.2046]], "relaxed_in": "r²SCAN", "starting_structure": "a calculated one from the Alexandria database"}, "values": {"mean_charges_e": {"La": 1.28, "Mg": 1.4, "Cu": -1.34}, "mean_basin_volumes_Å3": {"La": 24.8, "Mg": 8.0, "Cu": 25.4}}, "ground_state": {"method": "r²SCAN", "program": "our DFT code", "energy_above_hull_meV_per_atom": 29, "magnetic_order": "none"}, "run_times": {"this_property": ["Our DFT code, r²SCAN single point with Bader charges (4 atoms, 2,700 k-points): 26 s on 4 vCPUs (Intel Xeon)."]}}